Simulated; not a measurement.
{"kind": "a ferroelectric domain wall's energy and its barrier to moving", "material": "HfO₂", "phase": "the polar orthorhombic phase (Pca2₁), with its long axis a, its polar and spacer layers of oxygen stacked along b, and its polar axis c. Its non-polar parent is taken as the cubic fluorite", "condition": "a bulk crystal strained across its polar axis, by −3% in both directions, with c relaxed, as in a film", "wall": "180° wall on (010), with the tetragonal pattern reversed and the polar layers in register, which is locally Pbca", "domains": "B is A under the operation (a,b,−c) about a cation's site of the cubic fluorite. The tetragonal pattern is the oxygen columns' alternating shift along a.", "route": "As the wall moves, each oxygen stays within its own tetrahedron of cations. A layer at the wall can shear into the monoclinic phase, which may be lower, and isn't counted as a form of this wall.", "method": "Plane-wave PAW DFT at 0 K, with no applied field and no zero-point energy, in our DFT code, whose builds are named with the runs below. The main method is r²SCAN+rVV10, on whose forces the structures were relaxed. The periodic cell has 132 sites and two walls, and is 54 Å long. Its first two vectors are the single domain's, and its third was free, under that domain's own stress, so that the energies are enthalpies. The two domains were joined at a plane and relaxed, from 1 start. The learned potential PET-MAD then relaxed 15 shaken or shifted copies of one wall, and found no other low form that passed our tests, which bar a sheared one. The step is a climbing elastic band of 11 images, on which one wall moves by 4.87 Å to its next like place, everywhere at once. PET-MAD relaxed 4 starting paths, and DFT 2 of them, with steps that the potential proposed. The barrier counts from the wall's own form, and a band can pass a monoclinic layer that lies lower than its images show. For those starts and steps, a rough term for long-range electric fields was added to the potential. All that was done again in r²SCAN and PBEsol, each from its own relaxed crystal. The values in LDA and HSE06 are single points on the main method's structures, stretched to each one's own lattice, which tend to agree better than separate relaxations would. Our DFT code's energies are on a 4×4×1 k-mesh through Γ, where the relaxations had it shifted, at a cutoff of 540 eV (510 in HSE06). Its search for lower electronic states was on for each of those points, which were closed shells, without spin. A real wall moves far more easily, by small nuclei and with the help of heat.", "numerical_checks": "In a few early wurtzites and PbTiO₃, VASP's wall energies and barriers on the same structures lay within 3% of these. In 19 walls a search three times as wide changed no energy by over 0.1%, and lowered no barrier by over 3.4 mJ/m² (7%). In short cells of 17 wurtzites and PbTiO₃ the RPA's wall energies lay 3 to 14% over r²SCAN's, and its barriers within 9%. In AgI, CuI and CuBr its energies were 25 to 290% higher, and its barriers up to 41%. In nine fluorites its energies lay within 3%, but for the Pbca wall's, which were about 10 mJ/m² (35 to 71%) lower, and its barriers were up to 54% higher. In longer cells GaN's values moved by under 1%, and the energy and barrier of PbTiO₃'s 90° wall by 1.5 and 11%.", "series": ["The 180° wall on (010), with the tetragonal pattern reversed and the polar layers in register, which is locally Pbca, moving so that each oxygen stays within its own tetrahedron of cations, in bulk HfO₂ that is strained across its polar axis, changing the biaxial strain"], "lab_check": "No measured wall energy, barrier or binding energy was found for HfO₂ or ZrO₂, so these values are unchecked. Of the first twelve 180° walls calculated in Hf₀.₅Zr₀.₅O₂, the main method's lowest is the one that is locally Pbca, which is the one that has been imaged (PMC8814215). That is a weak test, since earlier calculations agree. A preprint's line scans find more La at two of HfO₂'s walls than in the domains (arXiv:2603.15041), and our mark, set beforehand, was that La paired with a vacancy binds by over 0.05 eV at more than half of the walls. It does so at four of the six that were calculated, one of them by only 0.07 eV, and the other two give no binding, since the vacancy hops. That too is weak, as it tests only a sign, and our rule for telling a hop was settled after those runs.", "wall_energy_mJ_per_m2": {"r²SCAN+rVV10": -100.6, "r²SCAN": -91.5, "PBEsol": -88.7, "LDA": -94.7, "HSE06": -84.3}, "barrier_to_one_step_mJ_per_m2": {"r²SCAN+rVV10": 483.4, "r²SCAN": 470.5, "PBEsol": 435.2, "LDA": 440.3, "HSE06": 436.9}, "agreement": "The methods agree on the sign of the wall's energy, and span 16% of the largest value. The methods agree on the sign of the barrier, and span 10% of the largest value.", "frame": "The wall lies in the xy plane, with the domain A above it and B below, and a step moves it upwards, so that B grows. From the non-polar parent, A's cations are shifted against its anions towards +x, and B's towards −x, and at a 90° wall both towards +z as well. A row is a line of atoms along x.", "in_r²SCAN+rVV10": {"single_domain": {"lattice_Å": {"a": 5.074, "b": 4.867, "c": 5.148}, "tensile_stress_GPa": {"a": -17.2, "b": -15.8, "c": 0.0}, "change_of_polarisation_as_the_wall_passes_by_Berry_phases_µC_per_cm2": 126.9}, "expansion_across_the_wall_pm": -4, "offset_of_A's_cation_lattice_from_B's_along_x_and_y_pm": [-9, 0], "rows_across_the_wall": {"columns": "element, height above the wall (Å), shift along x (Å) from the middle of its four cations in the cubic parent", "rows": ["O -7.3 0.617", "O -7.3 0.619", "O -4.9 -0.004", "O -4.9 -0.005", "O -2.4 0.634", "O -2.4 0.646", "O 0.0 0.016", "O 0.0 -0.016", "O 2.4 -0.646", "O 2.4 -0.635", "O 4.9 0.005", "O 4.9 0.004", "O 7.3 -0.619", "O 7.3 -0.617"]}, "bonds_and_charges": {"about": "An ion's neighbours are the counter-ions within 1.27 times the mean of its three shortest bonds.", "in_a_domain": {"O": {"least_and_most_Bader_charge": [-1.37, -1.35]}, "Hf": {"ions_by_number_of_neighbours": {"7": 4}, "shortest_mean_longest_bond_Å": [1.999, 2.117, 2.186], "least_and_most_Bader_charge": [2.72, 2.72]}}, "within_2.9_Å_of_the_wall": {"O": {"least_and_most_Bader_charge": [-1.37, -1.35]}, "Hf": {"ions_by_number_of_neighbours": {"7": 4}, "shortest_mean_longest_bond_Å": [1.999, 2.116, 2.186], "least_and_most_Bader_charge": [2.72, 2.72]}}, "the_same_at_the_top_of_the_step": {"Hf": {"ions_by_number_of_neighbours": {"7": 4, "8": 2}, "shortest_mean_longest_bond_Å": [1.991, 2.142, 2.428], "least_and_most_Bader_charge": [2.71, 2.75]}, "O": {"least_and_most_Bader_charge": [-1.38, -1.33]}}}, "step": {"wall's_area_in_the_cell_Å2": 26.1, "images'_energies_meV": [0, 101, 514, 788, 561, 412, 322, 418, 565, 788, 508, 96, 0], "share_of_the_step's_dipole_by_formal_charges": [0.0, 0.05, 0.17, 0.34, 0.48, 0.5, 0.5, 0.5, 0.52, 0.66, 0.83, 0.95, 1.0], "furthest_move": "O, by 1.86 Å", "order": "The cell's 2 moving rows go one after another.", "field_that_would_tilt_every_image_below_the_start_to_first_order_MV_per_cm": 29.0}}, "in_r²SCAN": {"lattice_Å": {"a": 5.089, "b": 4.879, "c": 5.161}, "tensile_stress_GPa": {"a": -16.7, "b": -15.6, "c": 0.0}, "change_of_polarisation_as_the_wall_passes_by_Berry_phases_µC_per_cm2": 124.2}, "in_PBEsol": {"lattice_Å": {"a": 5.071, "b": 4.867, "c": 5.149}, "tensile_stress_GPa": {"a": -16.3, "b": -15.0, "c": 0.0}, "change_of_polarisation_as_the_wall_passes_by_Berry_phases_µC_per_cm2": 127.2}, "band_edges": {"about": "On the k-mesh, with the potentials lined up in the middles of the domains.", "r²SCAN+rVV10": {"gap_of_a_single_domain_eV": 4.899, "gap_of_the_cell_with_walls_eV": 4.859, "shifts_of_its_valence_and_conduction_edges_eV": [-0.02, -0.06]}, "HSE06": {"gap_of_a_single_domain_eV": 6.049, "gap_of_the_cell_with_walls_eV": 6.002, "shifts_of_its_valence_and_conduction_edges_eV": [-0.02, -0.07]}}, "structure_in_r²SCAN+rVV10": {"about": "The atoms within 5.5 Å of the plane where the domains were joined, in Å.", "cell": [[5.148, 0.0, 0.0], [0.0, 5.074, 0.0], [0.0, -0.001, 53.46]], "atoms": ["O 1.332 1.305 -4.613", "O 3.906 1.232 -4.613", "O 1.331 3.845 -5.090", "O 3.905 3.767 -5.090", "Hf 0.051 2.712 -3.736", "Hf 2.625 -0.175 -3.736", "O 1.968 0.615 -2.016", "O 4.542 1.922 -2.016", "O 1.979 3.156 -2.826", "O 4.553 4.455 -2.826", "Hf 0.042 0.179 -1.107", "Hf 2.616 2.359 -1.107", "O 1.307 1.335 0.249", "O 3.881 1.202 0.249", "O 1.274 3.739 -0.253", "O 3.848 3.872 -0.253", "Hf -0.035 2.716 1.103", "Hf 2.539 -0.179 1.103", "O 0.601 1.918 2.821", "O 3.176 0.619 2.821", "O 0.613 4.459 2.011", "O 3.187 3.152 2.011", "Hf -0.044 0.175 3.732", "Hf 2.530 2.362 3.732", "O 1.250 1.229 5.086", "O 3.824 1.307 5.086", "O 1.249 3.769 4.608", "O 3.823 3.842 4.608"]}, "run_times": ["r²SCAN+rVV10 relaxation of the unit cell in our DFT code, with starts or steps proposed by the learned potential PET-MAD, and its Berry phases, 2 runs (12 atoms): 73 to 81 s each on 8 vCPUs (AMD EPYC).", "r²SCAN+rVV10 relaxations and elastic bands of a clean wall in our DFT code, with starts or steps proposed by the learned potential PET-MAD and a rough term for long-range fields, 2 runs (132 atoms): 13,443 to 23,130 s each on 16 vCPUs (AMD EPYC, Intel Xeon).", "r²SCAN+rVV10 single points in our DFT code, with a search for lower electronic states (132 atoms): 1,716 s on 16 vCPUs (Intel Xeon).", "LDA relaxation of the unit cell in our DFT code, with starts or steps proposed by the learned potential PET-MAD, and its Berry phases, 2 runs (12 atoms): 55 to 117 s each on 8 vCPUs (AMD EPYC).", "LDA single points in our DFT code, with a search for lower electronic states (132 atoms): 821 s on 16 vCPUs (Intel Xeon).", "HSE06 relaxation of the unit cell in our DFT code, with starts or steps proposed by the learned potential PET-MAD, 2 runs (12 atoms): 63 to 98 s each on 8 vCPUs (AMD EPYC).", "HSE06 single points in our DFT code, with a search for lower electronic states (132 atoms): 13,990 s on 32 vCPUs (Intel Xeon).", "r²SCAN relaxation of the unit cell in our DFT code, with starts or steps proposed by the learned potential PET-MAD, and its Berry phases, 2 runs (12 atoms): 61 to 109 s each on 8 vCPUs (AMD EPYC).", "r²SCAN relaxations and elastic bands of a clean wall in our DFT code, with starts or steps proposed by the learned potential PET-MAD and a rough term for long-range fields, 2 runs (132 atoms): 14,954 to 26,670 s each on 16 vCPUs (AMD EPYC).", "r²SCAN single points in our DFT code, with a search for lower electronic states (132 atoms): 1,762 s on 16 vCPUs (Intel Xeon).", "PBEsol relaxation of the unit cell in our DFT code, with starts or steps proposed by the learned potential PET-MAD, and its Berry phases, 2 runs (12 atoms): 63 to 84 s each on 8 vCPUs (AMD EPYC).", "PBEsol relaxations and elastic bands of a clean wall in our DFT code, with starts or steps proposed by the learned potential PET-MAD and a rough term for long-range fields, 2 runs (132 atoms): 10,760 to 22,307 s each on 16 vCPUs (AMD EPYC, Intel Xeon).", "PBEsol single points in our DFT code, with a search for lower electronic states (132 atoms): 284 s on 16 vCPUs (AMD EPYC)."]}